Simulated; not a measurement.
{"material": "Ir(111) on Ti₂N(110) (anti-rutile structure)", "family": "metal films on ceramics with which they would react", "design": {"metal": "Ir(111)", "substrate": "Ti2N(110)"}, "interface": "Ir(111) on Ti₂N(110) (anti-rutile structure)", "metal_structure": "fcc", "model": "A clean film on a clean face, at 0 K. It is strained to a common cell with at least six of its atoms to a layer, and never to a smaller one or a multiple of that, even where the two lattices match, so it usually meets the face at many different sites. The work of adhesion is the work to part them, or twice the metal's surface energy if that is less. The contact angle follows from it by the Young–Dupré equation.", "method": "r²SCAN+rVV10 with PAW at 450 eV, in the DFT code. The learned potential PET-MAD searched for the face's reconstruction and the film's placing, and DFT relaxed the lowest that it found, with the ceramic's lower half held and the film's outer layers rigid. There is no dipole correction. Each material's crystal and surface energy, and an insulator's band edges, were calculated once beforehand, and aren't among this design's timed runs.", "check_against_measurements": {"summary": "This method failed its check. On 45 pairs that would react, changes in the work of adhesion were 1.3 J/m² from those of liquid drops, mostly read at second hand, where 0.45 was allowed and predicting none gives 0.94. Under half of the large changes had the right sign. The drops' works were divided by 0.78, for temperature. A real drop lies on the products of its reaction, while this film lies on the unreacted crystal. The angle was not scored, and the height and any barrier are unchecked.", "properties": {}}, "caution": "Some of these results are doubtful; see the notes after them.", "work_of_adhesion_J_per_m2": 4.55, "work_to_part_J_per_m2": 4.55, "work_to_part_before_sides_relax_J_per_m2": 6.61, "work_to_part_by_PET_MAD_J_per_m2": 3.88, "given_back_as_sides_relax_J_per_m2": {"film": 0.98, "ceramic": 1.07}, "contact_angle_degrees": 55, "metal_surface_energy_J_per_m2": 2.91, "ceramic_surface_energy_mean_of_both_faces_J_per_m2": 2.87, "first_layer_above_highest_ceramic_atom_angstrom": 1.72, "first_layer_to_nearest_ceramic_atom": {"Ir–Ti": {"least_angstrom": 2.39, "mean_angstrom": 2.53, "film_atoms": 14, "film_atoms_near_the_least": 12, "near_means_within_angstrom": 0.35}, "Ir–N": {"least_angstrom": 2.89, "mean_angstrom": 3.38, "film_atoms": 14, "film_atoms_near_the_least": 3, "near_means_within_angstrom": 0.35}}, "in_the_top_angstrom_of_a_cell_of_the_bare_face": "1 Ti", "area_angstrom2": 84.1, "film_principal_strains": [-0.0282, -0.0291], "angle_as_laid_between_film_shortest_in_plane_bond_and_face_shortest_repeat_degrees": 10.9, "k_mesh": [4, 2, 1], "crystals": ["Ti₂N is indexed in P42/mnm, with a = 4.925 Å, c = 3.019 Å, as DFT relaxed it. It started from the Crystallography Open Database's entry 1100031, which PET-MAD relaxed first."], "structure_relaxed_by_PET_MAD": {"cell_angstrom": [[-6.965, 0.0, 0.0], [0.0, -12.074, 0.0], [0.0, 0.0, 29.271]], "elements": ["Ti", "Ti", "Ti", "Ti", "N", "N", "N", "N", "Ti", "Ti", "Ti", "Ti", "Ti", "Ti", "Ti", "Ti", "N", "N", "N", "N", "Ti", "Ti", "Ti", "Ti", "Ti", "Ti", "Ti", "Ti", "Ti", "Ti", "Ti", "Ti", "Ti", "Ti", "Ti", "Ti", "N", "N", "N", "N", "N", "N", "N", "N", "Ti", "Ti", "Ti", "Ti", "Ti", "Ti", "Ti", "Ti", "N", "N", "N", "N", "Ti", "Ti", "Ti", "Ti", "Ti", "Ti", "Ti", "Ti", "N", "N", "N", "N", "Ti", "Ti", "Ti", "Ti", "Ir", "Ir", "Ir", "Ir", "Ir", "Ir", "Ir", "Ir", "Ir", "Ir", "Ir", "Ir", "Ir", "Ir", "Ir", "Ir", "Ir", "Ir", "Ir", "Ir", "Ir", "Ir", "Ir", "Ir", "Ir", "Ir", "Ir", "Ir", "Ir", "Ir", "Ir", "Ir", "Ir", "Ir", "Ir", "Ir", "Ir", "Ir", "Ir", "Ir", "Ir", "Ir", "Ir", "Ir", "Ir", "Ir", "Ir", "Ir", "Ir", "Ir", "Ir", "Ir", "Ir", "Ir", "Ir", "Ir"], "positions_angstrom": [[-3.482, -9.058, 5.5], [-3.482, -6.04, 5.5], [-3.482, -3.021, 5.5], [-3.482, -0.002, 5.5], [-3.484, -7.548, 6.791], [-3.484, -4.53, 6.791], [-3.484, -1.511, 6.791], [-3.484, -10.567, 6.791], [-5.59, -7.548, 6.793], [-5.59, -4.53, 6.793], [-5.59, -1.511, 6.793], [-5.59, -10.567, 6.793], [-1.378, -7.548, 6.791], [-1.378, -4.53, 6.791], [-1.378, -1.511, 6.791], [-1.378, -10.567, 6.791], [-0.001, -9.058, 6.722], [-0.001, -6.039, 6.722], [-0.001, -3.02, 6.722], [-0.001, -0.002, 6.722], [-3.483, -9.057, 8.202], [-3.483, -6.038, 8.202], [-3.483, -3.02, 8.202], [-3.483, -0.001, 8.202], [-0.001, -9.056, 8.864], [-0.001, -6.037, 8.864], [-0.001, -3.019, 8.864], [-0.001, -0.0, 8.864], [-2.067, -7.546, 10.272], [-2.067, -4.528, 10.272], [-2.067, -1.509, 10.272], [-2.067, -10.565, 10.272], [-4.898, -7.546, 10.272], [-4.898, -4.528, 10.272], [-4.898, -1.509, 10.272], [-4.898, -10.565, 10.272], [0.0, -7.546, 10.272], [0.0, -4.528, 10.272], [0.0, -1.509, 10.272], [0.0, -10.565, 10.272], [-3.482, -9.056, 10.272], [-3.482, -6.037, 10.272], [-3.482, -3.019, 10.272], [-3.482, 0.0, 10.272], [-0.038, -9.063, 11.676], [0.003, -6.04, 11.673], [0.066, -3.009, 11.672], [0.005, 0.001, 11.723], [-3.45, -9.065, 12.345], [-3.496, -6.042, 12.334], [-3.589, -3.01, 12.34], [-3.509, 0.003, 12.362], [-3.468, -7.522, 13.747], [-3.543, -4.56, 13.738], [-3.55, -1.521, 13.79], [-3.486, -10.546, 13.784], [-5.597, -7.552, 13.829], [-5.696, -4.524, 14.169], [-5.68, -1.515, 14.27], [-5.624, -10.541, 13.957], [-1.304, -7.564, 14.138], [-1.395, -4.514, 13.776], [-1.408, -1.523, 13.824], [-1.363, -10.577, 14.186], [-0.058, -9.112, 13.644], [-0.009, -6.04, 13.66], [0.023, -2.975, 13.637], [-0.018, -0.003, 13.78], [-3.565, -8.985, 15.099], [-3.427, -6.037, 15.136], [-3.417, -3.09, 15.076], [-3.514, 0.012, 15.126], [-5.783, -5.672, 16.92], [-10.242, -4.728, 17.22], [-7.903, -3.93, 16.226], [-6.14, -8.259, 16.231], [-3.834, -7.421, 17.208], [-8.26, -6.504, 16.922], [-6.759, -10.8, 16.996], [-4.319, -10.026, 17.158], [-8.642, -9.048, 16.619], [-7.261, -13.472, 16.993], [-4.836, -12.656, 17.087], [-9.166, -11.65, 17.108], [-5.382, -15.214, 16.555], [-9.712, -14.247, 17.204], [-7.268, -5.339, 19.261], [-4.817, -4.48, 19.296], [-9.242, -3.618, 19.394], [-7.764, -7.925, 19.264], [-5.307, -7.074, 19.341], [-9.745, -6.216, 19.359], [-8.245, -10.484, 19.341], [-5.796, -9.65, 19.345], [-10.255, -8.81, 19.364], [-8.728, -13.091, 19.373], [-6.276, -12.242, 19.32], [-3.772, -11.395, 19.337], [-6.761, -14.833, 19.322], [-4.279, -13.974, 19.344], [-8.762, -5.061, 21.557], [-6.274, -4.198, 21.557], [-3.787, -3.336, 21.557], [-9.259, -7.648, 21.557], [-6.772, -6.786, 21.557], [-4.284, -5.923, 21.557], [-9.757, -10.235, 21.557], [-7.269, -9.373, 21.557], [-4.782, -8.51, 21.557], [-10.254, -12.823, 21.557], [-7.767, -11.96, 21.557], [-5.279, -11.098, 21.557], [-8.264, -14.548, 21.557], [-5.777, -13.685, 21.557], [-5.777, -5.636, 23.771], [-10.254, -4.773, 23.771], [-7.767, -3.911, 23.771], [-6.274, -8.223, 23.771], [-3.787, -7.36, 23.771], [-8.264, -6.498, 23.771], [-6.772, -10.81, 23.771], [-4.284, -9.948, 23.771], [-8.762, -9.085, 23.771], [-7.269, -13.398, 23.771], [-4.782, -12.535, 23.771], [-9.259, -11.673, 23.771], [-5.279, -15.122, 23.771], [-9.757, -14.26, 23.771]]}, "structure_relaxed_by_DFT": {"cell_angstrom": [[-6.965, 0.0, 0.0], [0.0, -12.074, 0.0], [0.0, 0.0, 29.271]], "elements": ["Ti", "Ti", "Ti", "Ti", "N", "N", "N", "N", "Ti", "Ti", "Ti", "Ti", "Ti", "Ti", "Ti", "Ti", "N", "N", "N", "N", "Ti", "Ti", "Ti", "Ti", "Ti", "Ti", "Ti", "Ti", "Ti", "Ti", "Ti", "Ti", "Ti", "Ti", "Ti", "Ti", "N", "N", "N", "N", "N", "N", "N", "N", "Ti", "Ti", "Ti", "Ti", "Ti", "Ti", "Ti", "Ti", "N", "N", "N", "N", "Ti", "Ti", "Ti", "Ti", "Ti", "Ti", "Ti", "Ti", "N", "N", "N", "N", "Ti", "Ti", "Ti", "Ti", "Ir", "Ir", "Ir", "Ir", "Ir", "Ir", "Ir", "Ir", "Ir", "Ir", "Ir", "Ir", "Ir", "Ir", "Ir", "Ir", "Ir", "Ir", "Ir", "Ir", "Ir", "Ir", "Ir", "Ir", "Ir", "Ir", "Ir", "Ir", "Ir", "Ir", "Ir", "Ir", "Ir", "Ir", "Ir", "Ir", "Ir", "Ir", "Ir", "Ir", "Ir", "Ir", "Ir", "Ir", "Ir", "Ir", "Ir", "Ir", "Ir", "Ir", "Ir", "Ir", "Ir", "Ir", "Ir", "Ir"], "positions_angstrom": [[-3.482, -9.058, 5.5], [-3.482, -6.04, 5.5], [-3.482, -3.021, 5.5], [-3.482, -0.002, 5.5], [-3.484, -7.548, 6.791], [-3.484, -4.53, 6.791], [-3.484, -1.511, 6.791], [-3.484, -10.567, 6.791], [-5.59, -7.548, 6.793], [-5.59, -4.53, 6.793], [-5.59, -1.511, 6.793], [-5.59, -10.567, 6.793], [-1.378, -7.548, 6.791], [-1.378, -4.53, 6.791], [-1.378, -1.511, 6.791], [-1.378, -10.567, 6.791], [-0.001, -9.058, 6.722], [-0.001, -6.039, 6.722], [-0.001, -3.02, 6.722], [-0.001, -0.002, 6.722], [-3.483, -9.057, 8.202], [-3.483, -6.038, 8.202], [-3.483, -3.02, 8.202], [-3.483, -0.001, 8.202], [-0.001, -9.056, 8.864], [-0.001, -6.037, 8.864], [-0.001, -3.019, 8.864], [-0.001, -0.0, 8.864], [-2.067, -7.546, 10.272], [-2.067, -4.528, 10.272], [-2.067, -1.509, 10.272], [-2.067, -10.565, 10.272], [-4.898, -7.546, 10.272], [-4.898, -4.528, 10.272], [-4.898, -1.509, 10.272], [-4.898, -10.565, 10.272], [0.0, -7.546, 10.272], [0.0, -4.528, 10.272], [0.0, -1.509, 10.272], [0.0, -10.565, 10.272], [-3.482, -9.056, 10.272], [-3.482, -6.037, 10.272], [-3.482, -3.019, 10.272], [-3.482, 0.0, 10.272], [-0.03, -9.062, 11.679], [0.001, -6.039, 11.662], [0.034, -3.011, 11.677], [0.001, -0.002, 11.727], [-3.435, -9.076, 12.35], [-3.48, -6.041, 12.332], [-3.544, -2.994, 12.346], [-3.5, 0.002, 12.376], [-3.455, -7.53, 13.712], [-3.508, -4.554, 13.702], [-3.504, -1.517, 13.773], [-3.481, -10.537, 13.767], [-5.61, -7.538, 13.875], [-5.676, -4.511, 14.208], [-5.651, -1.513, 14.312], [-5.667, -10.533, 14.272], [-1.284, -7.565, 14.209], [-1.351, -4.531, 13.864], [-1.327, -1.541, 14.259], [-1.337, -10.579, 14.285], [-0.046, -9.13, 13.632], [0.003, -6.041, 13.666], [0.03, -2.952, 13.631], [-0.013, -0.008, 13.742], [-3.514, -8.974, 15.084], [-3.451, -6.041, 15.086], [-3.445, -3.1, 15.043], [-3.51, 0.02, 15.09], [-5.737, -5.633, 16.85], [-10.204, -4.718, 17.158], [-7.839, -3.959, 16.221], [-6.137, -8.187, 16.222], [-3.799, -7.381, 17.156], [-8.227, -6.505, 16.835], [-6.728, -10.798, 16.678], [-4.329, -9.998, 17.091], [-8.619, -9.048, 16.674], [-7.224, -13.432, 16.75], [-4.826, -12.626, 17.032], [-9.108, -11.639, 17.011], [-5.332, -15.185, 16.61], [-9.656, -14.224, 17.11], [-7.257, -5.31, 19.176], [-4.79, -4.45, 19.223], [-9.224, -3.584, 19.321], [-7.742, -7.898, 19.156], [-5.282, -7.036, 19.259], [-9.727, -6.191, 19.3], [-8.238, -10.463, 19.26], [-5.775, -9.616, 19.265], [-10.233, -8.784, 19.291], [-8.71, -13.055, 19.292], [-6.263, -12.201, 19.232], [-3.756, -11.363, 19.247], [-6.749, -14.802, 19.214], [-4.256, -13.94, 19.243], [-8.744, -5.034, 21.483], [-6.256, -4.171, 21.483], [-3.769, -3.309, 21.483], [-9.242, -7.621, 21.483], [-6.754, -6.759, 21.483], [-4.267, -5.896, 21.483], [-9.739, -10.208, 21.483], [-7.252, -9.346, 21.483], [-4.764, -8.484, 21.483], [-10.236, -12.796, 21.483], [-7.749, -11.933, 21.483], [-5.262, -11.071, 21.483], [-8.246, -14.521, 21.483], [-5.759, -13.658, 21.483], [-5.759, -5.609, 23.697], [-10.236, -4.746, 23.697], [-7.749, -3.884, 23.697], [-6.256, -8.196, 23.697], [-3.769, -7.334, 23.697], [-8.246, -6.471, 23.697], [-6.754, -10.783, 23.697], [-4.266, -9.921, 23.697], [-8.744, -9.058, 23.697], [-7.252, -13.371, 23.697], [-4.764, -12.508, 23.697], [-9.241, -11.646, 23.697], [-5.262, -15.096, 23.697], [-9.739, -14.233, 23.697]]}, "notes_on_the_results": {"known_limit": "The work to part is the strained film's, while the metal's surface energy is the unstrained one. The contact angle, the cap on the work of adhesion and any interface energy therefore mix the two, and may be biased where the strain changes the film's area by over 5%, as it does in this cell. The size of that bias wasn't calculated. ", "warnings": ["By PET-MAD's energies of known phases, these two would react, by 0.44 eV an atom. This is their contact before any new phase has grown."]}, "run_times": ["search of a film's placings with PET-MAD (128 atoms): 127 s on 16 vCPUs (AMD EPYC).", "r²SCAN+rVV10 relaxation of a slab, 5 runs (56 to 128 atoms): 45 to 1,458 s each on 16 vCPUs (Intel Xeon)."]}